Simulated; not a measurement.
{"formula": "CoTi3S6", "space_group": "P-31c", "property": "magnetic ground state among collinear orders", "method": {"name": "r²SCAN", "program": "dft", "known_error": "On metals of V to Ni other than oxides and halides in our tests, it told rightly whether a magnet has a net moment or is an antiferromagnet in 82 of 96, made strong magnets' net moments 14% too large on average, and gave moments to 13 of 22 that have no magnetic order. Its competing phases and elements may have used any of our builds. Put on one zero, their energies agreed within 0.13 meV per atom in nine of ten, but about one magnetic run in fifty ended in another state."}, "notes": ["The moments are spins alone, and a site's is that within a sphere whose radius is about 0.4 of its atom's shortest bond.", "A label such as Ti2 counts that element's sites, in the structure's order.", "Plain r²SCAN's moments in the antiferromagnetic metals that we tested were about right where the measured ones are large, but 1 to 2 μB too high where those are about 2 μB or less. Plain r²SCAN also gives moments, small or large, to many metals that have no magnetic order.", "Without a U, r²SCAN can turn an insulating sulfide or selenide with moments into a metal, as r²SCAN did GaV₄S₈ in our tests, though most such metals had no gap in HSE06 either."], "caution": "Some of these results are doubtful; see the notes after them.", "values": {"magnetic_order": "antiferromagnetic", "kind_of_order_is_decided_in_this_method": false, "net_moment_μB_per_formula_unit": 0.0, "site_moments_μB": {"Co": [1.78, -1.78], "Ti2": [0.06, -0.06]}, "list_of_orders": [{"order": "the ground state's order (spins opposed in 2/3 of the Co–Co pairs at 5.90 Å and 1/3 at 6.63 Å)", "energy_meV_per_magnetic_atom": -3.8}, {"order": "parallel spins", "energy_meV_per_magnetic_atom": 0}, {"order": "spins opposed in 2/3 of the Co–Co pairs at 5.90 Å and half at 6.63 Å", "energy_meV_per_magnetic_atom": 3.6}, {"order": "spins opposed in none of the Co–Co pairs at 5.90 Å and half at 6.63 Å", "energy_meV_per_magnetic_atom": 10.8}]}, "measured": ["Measured on CoTi3S6 (phase not stated): saturation moment per atom 0.05 μB (saturation moment, per intercalated metal atom)."], "structure": {"cell": {"a": 5.902, "c": 11.38}, "sites": [["Co", "2c", "1/3", "2/3", 0.25], ["Ti", "2b", 0, 0, 0], ["Ti", "4f", "1/3", "2/3", 0.5034], ["S", "12i", 0.0038, 0.3351, 0.1262]], "relaxed_in": "r²SCAN", "starting_structure": "a calculated one from the Open Quantum Materials Database"}, "ground_state": {"method": "r²SCAN", "program": "dft", "energy_above_hull_meV_per_atom": 0}, "notes_on_the_results": {"notes": ["By their coarse meshes of k-points, the list's energies can be several meV off.", "The magnetic order is undecided, since the lowest states are too close to rank with confidence. One of them has a net moment of 1.4 μB per formula unit, and the values are for another. Spins are opposed in 2/3 of the Co–Co pairs at 5.90 Å and in 1/3 at 6.63 Å. The spins form (100) layers 1.7 to 3.4 Å apart, two up and two down.", "This is the lowest state found from 14 collinear starts. The list's distances and energies, per Co, are from rougher runs with fewer k-points, on the structure relaxed from parallel spins. With the full k-points, and relaxed only where that promised a gain, this state lies 1.1 meV per Co below parallel spins. Relaxing this order promised next to no gain, so its structure is the one to which the parallel start relaxed. The list leaves out further states, from +13.9 up."]}}